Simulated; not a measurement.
{"formula": "Sr2AgTe3", "space_group": "Cmcm", "property": "relaxed structure and formation energy", "method": {"name": "r²SCAN+rVV10", "program": "dft"}, "notes": ["A learned potential took the relaxation's first steps, and DFT finished it. No distortion of lower symmetry was looked for, except any that an order of spins or orbitals brings, so the crystal may be unstable against one.", "The values with spin–orbit coupling rest on a further run, with no atom moved. All the others leave it out.", "The hull is built from a list of measured and predicted phases of these elements, in the same method. Most of those were relaxed by a learned potential and then loosely by DFT, which in a few left the potential's cell as it was.", "In our tests the cohesive energies of 22 transition metals missed by 0.4 eV per atom on average, and a compound carries its elements' errors in proportion.", "The states at the Fermi level are averaged over about 0.1 eV.", "A label such as Sr1 counts that element's sites, in the structure's order.", "The formation energy is relative to fcc Ag, fcc Sr (ferromagnetic in r²SCAN+rVV10, unlike the real metal; the moments lower that metal by about 8 meV per Sr atom) and trigonal Te.", "Our list of phases has no other structure of this formula, so none was compared."], "values": {"formation_energy_eV_per_atom": -1.259, "energy_above_hull_meV_per_atom": 121, "cohesive_energy_eV_per_atom": 3.69, "band_gap_eV": 0.0, "states_at_fermi_level_per_eV_per_atom": 0.63, "unenhanced_sommerfeld_coefficient_mJ_per_K2_per_mol_of_atoms": 1.49, "density_g_per_cm3": 5.6, "volume_Å3_per_atom": 32.94, "magnetic_order": "none", "formation_energy_with_spin_orbit_eV_per_atom": -1.264, "band_gap_with_spin_orbit_eV": 0.0, "states_at_fermi_level_with_spin_orbit_per_eV_per_atom": 0.59, "dimensions_of_bonding": 3, "is_polar": false, "nearest_neighbours_Å": {"Ag–Te": 2.79, "Sr–Te": 3.25}, "neighbours": {"Ag": "4 Te (2 at 2.79 and 2 at 2.81 Å) [AgTe₄ tetrahedron, angles 100 to 112°]", "Sr1": "6 Te (2 at 3.25 and 4 at 3.32 Å) [SrTe₆ octahedron, angles 86 to 94°]", "Sr2": "8 Te (2 at 3.35, 4 at 3.37 and 2 at 4.16 Å) and 3 Ag (2 at 3.84 and 1 at 4.10 Å) [1 more Te at 4.73 Å]", "Te1": "2 Ag at 2.79 Å (109° apart) and 4 Sr (2 at 3.25 and 2 at 3.35 Å)", "Te2": "1 Ag at 2.81 Å and 5 Sr (2 at 3.32, 2 at 3.37 and 1 at 4.16 Å)"}, "shortest_distances_of_other_pairs_Å": {"Ag–Sr": 3.81}, "lowest_mixture_of_other_formulas": [{"formula": "SrTe", "space_group": "Fm-3m", "share_of_atoms": 0.667, "formation_energy_eV_per_atom": -2.04, "structure_is_from": "the Materials Project"}, {"formula": "Ag2Te", "space_group": "P2_1/c", "share_of_atoms": 0.25, "formation_energy_eV_per_atom": -0.081, "structure_is_from": "the Materials Project"}, {"formula": "Te", "share_of_atoms": 0.083}], "energy_above_that_mixture_meV_per_atom": 121}, "structure": {"cell": {"a": 4.526, "b": 14.405, "c": 12.125}, "sites": [["Ag", "4c", 0, 0.4692, 0.25], ["Sr", "4a", 0, 0, 0], ["Sr", "4c", 0, 0.7538, 0.25], ["Te", "4c", 0, 0.0821, 0.25], ["Te", "8f", 0, 0.3434, 0.0731]], "relaxed_in": "r²SCAN+rVV10", "before_relaxation": {"source": "a calculated one from the Alexandria database", "space_group": "Cmcm", "cell": {"a": 4.552, "b": 14.62, "c": 12.264}, "sites": [["Ag", "4c", 0, 0.4691, 0.25], ["Sr", "4a", 0, 0, 0], ["Sr", "4c", 0, 0.7547, 0.25], ["Te", "4c", 0, 0.0828, 0.25], ["Te", "8f", 0, 0.3435, 0.0737]]}}, "notes_on_the_results": {"notes": ["Through its 4 Te, Ag shares edges with 7 Sr, and corners with 2 Ag (Ag–Te–Ag 109°) and 4 Sr. Through its 6 Te, Sr1 shares edges with 4 Ag and 8 Sr, and corners with 6 Sr (Sr–Te–Sr 137 to 153°). Through its 8 Te, Sr2 shares faces with 2 Sr, edges with 3 Ag and 10 Sr, and corners with 4 Ag and 4 Sr.", "No lower state came from starting with parallel spins."], "on_the_method": {"known_error": "On compounds with a large volume per atom in our tests, it missed measured formation enthalpies by 0.06 eV per atom and volumes by 1.7% on average. Its competing phases and elements may have used any of our builds. Put on one zero, their energies agreed within 0.13 meV per atom in nine of ten, but about one magnetic run in fifty ended in another state."}}, "run_times": {"relaxation_and_ground_state": ["The learned potential PET-MAD, first guess at the structure, which DFT may not use (12 atoms): 19 s on 4 vCPUs (Intel Xeon).", "r²SCAN+rVV10 single point, 2 runs (12 atoms): 14 s (24 k-points, spin-polarised) and 25 s (96 k-points, light settings) on 4 vCPUs.", "r²SCAN+rVV10 single point, 3 runs (12 atoms): from 15 s (96 k-points, spin-polarised, light settings) to 19 s (288 k-points) on 16 vCPUs (Intel Xeon), summing to 51 s.", "r²SCAN+rVV10 relaxation (12 atoms, 96 k-points, 5 steps): 9 s on 16 vCPUs (AMD EPYC).", "r²SCAN+rVV10 single point with band energies (12 atoms, 108 k-points, bands at 131 k-points): 26 s on 16 vCPUs (Intel Xeon).", "r²SCAN+rVV10 single point with density of states (12 atoms, 81 k-points, 648-point k-mesh for the density of states): 8 s on 16 vCPUs (AMD EPYC).", "r²SCAN+rVV10+SOC single point with density of states (12 atoms, 81 k-points, 648-point k-mesh for the density of states): 1.7 min on 16 vCPUs (Intel Xeon).", "Together these used 56 vCPU-minutes."]}}